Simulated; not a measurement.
{"formula": "RbNaMnCl4", "space_group": "P2_1/m", "property": "effective masses", "method": {"name": "r²SCAN+U+rVV10 without spin–orbit coupling or phonons, as the bare bands' conductivity masses, averaged over each edge's carriers at 300 K", "program": "The DFT code and BoltzTraP2 26.3.1", "known_error": "We have no test on magnets, whose masses depend strongly on the functional and the U."}, "notes": ["A carrier's mass is the harmonic mean over directions.", "The distance to the next band is the least at one k-point, among the states within 0.1 eV of the edge.", "The moments are held in their order, which a real crystal may have lost at 300 K. Another order, even of nearly the same energy, can halve or double a heavy mass.", "Values are capped at 50 mₑ. A heavier mass is only rough, and the interpolation's noise can make it far too light.", "These masses can depend strongly on the U, and with the same U two codes differed by a quarter in one of our tests. Real carriers in such a crystal may hop as small polarons, which are left out.", "Coordinates of k are in the reciprocal axes of the conventional cell.", "The remaining notes are on the crystal's structure and ground state.", "In our tests on five chlorides and bromides, the gap in r²SCAN with a U was up to 1.5 eV too narrow.", "r²SCAN+U+rVV10 can choose the wrong magnetic order, or give one to a crystal that really has none."], "structure": {"cell": {"a": 6.776, "b": 6.932, "c": 8.673, "beta": 107.19}, "sites": [["Rb", "2e", 0.239, 0.25, 0.0523], ["Na", "2e", 0.2127, 0.25, 0.5527], ["Mn", "2e", 0.7618, 0.25, 0.6671], ["Cl", "2e", 0.5264, 0.25, 0.4099], ["Cl", "2e", 0.5819, 0.25, 0.8608], ["Cl", "4f", -0.0072, 0.496, 0.2843]], "relaxed_in": "r²SCAN+U+rVV10 (U = 1.7 eV on Mn)", "starting_structure": "a calculated one from the Alexandria database"}, "values": {"electron_mass_mₑ": 0.55, "electron_masses_by_direction_mₑ": {"at 6° from the normal to the bc plane": 0.52, "along b": 0.54, "at 6° from c": 0.6}, "electron_density_of_states_mass_mₑ": 0.52, "effective_density_of_conduction_states_at_300_K_per_cm3": 9.4e+18, "conduction_bottom_at": "Γ", "distance_to_the_next_conduction_band_of_its_spin_eV": 0.27, "hole_mass_mₑ": 2.3, "hole_masses_by_direction_mₑ": {"along b": 0.77, "along a": "over 50", "normal to the ab plane": "over 50"}, "hole_density_of_states_mass_mₑ": 7.7, "effective_density_of_valence_states_at_300_K_per_cm3": 5.3e+20, "valence_top_at": "zone-boundary point k = (0.5, 0, 0)", "distance_to_the_next_valence_band_of_its_spin_eV": 0.27}, "ground_state": {"method": "r²SCAN+U+rVV10", "program": "dft", "energy_above_hull_meV_per_atom": 78, "magnetic_order": "antiferromagnetic"}, "notes_on_the_results": {"notes": ["Holes, whose edge lies at the zone-boundary point k = (0.5, 0, 0): 0.77 mₑ along b, 130 along a and 1300 normal to the ab plane, with a harmonic mean of 2.29. Their density-of-states mass, with all bands and valleys, is 7.67 mₑ. At the edge's own wavevector, the next band of its spin lies 0.40 eV lower. Among the states within 0.1 eV of the edge, that vertical distance falls to about 0.27 eV."]}, "run_times": {"this_property": ["r²SCAN+U+rVV10 single point with band energies, 6 runs (14 atoms, 96 k-points, spin-polarised): from 9 s (bands at 1 k-point) to 1.9 min (bands at 320 k-points) on 16 vCPUs, summing to 6.0 min.", "BoltzTraP2, band interpolation and Boltzmann transport (14 atoms, 16 bands, 450 irreducible k-points): 6 s on 4 vCPUs (Intel Xeon).", "Together these used 96 vCPU-minutes."]}}